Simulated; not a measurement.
{"formula": "NiCu14Sn", "space_group": "Amm2", "property": "plasma frequency and Fermi velocity", "method": {"name": "r²SCAN", "program": "The DFT code and BoltzTraP2 26.3.1", "known_error": "In our tests on 28 metals, its plasma frequencies missed the measured ones by 13% in the median and were mostly too high, most of all in the magnets Fe and FeSn, at 1.7 and 2.6 times the measured."}, "notes": ["BoltzTraP2 interpolated the bands from 3376 irreducible k-points. The sums over the Fermi surface are at 300 K, without spin–orbit coupling. The plasma frequency is Drude's, unscreened. All electrons are taken to have one mean free path λ, which isn't calculated. Correlations that make electrons heavier are left out."], "values": {"plasma_frequency_eV": 5.78, "rms_fermi_velocity_1e5_m_per_s": 6.81, "resistivity_times_mean_free_path_1e-16_ohm_m2": 10.8, "lowest_plasma_frequency_eV": 5.51, "highest_plasma_frequency_eV": 5.95, "resistivity_times_mean_free_path_along_best_axis_1e-16_ohm_m2": 10.6, "resistivity_times_mean_free_path_along_worst_axis_1e-16_ohm_m2": 11.2}, "structure": {"cell": {"a": 8.409, "b": 5.094, "c": 8.959}, "sites": [["Ni", "2a", 0, 0, 0], ["Cu", "2b", 0.5, 0, 0.1708], ["Cu", "2b", 0.5, 0, 0.672], ["Cu", "4c", 0.2505, 0, 0.8363], ["Cu", "4c", 0.2591, 0, 0.3315], ["Cu", "4d", 0, 0.248, 0.2488], ["Cu", "4e", 0.5, 0.2493, 0.9203], ["Cu", "8f", 0.2583, 0.2446, 0.0868], ["Sn", "2a", 0, 0, 0.4994]], "relaxed_in": "r²SCAN", "starting_structure": "a calculated one from the Alexandria database"}, "ground_state": {"method": "r²SCAN", "program": "dft", "energy_above_hull_meV_per_atom": 51, "magnetic_order": "none"}, "notes_on_the_results": {"notes": ["The plasma frequency is 5.95 eV along b, 5.87 along c and 5.51 along a, with a root mean square of 5.78. On their own k-mesh, these sums have 0.33 states per eV and atom at the Fermi level.", "The resistivity times λ is 10.6 × 10⁻¹⁶ Ω m² along c, 10.6 along b and 11.2 along a, with a harmonic mean of 10.8."]}, "run_times": {"this_property": ["r²SCAN single point with band energies, 17 runs (16 atoms, 256 k-points): from 33 s (bands at 78 k-points) to 2.9 min (bands at 487 k-points) on 16 vCPUs, summing to 29 min.", "BoltzTraP2, band interpolation and Boltzmann transport, 4 runs (16 atoms, 7 bands): from 8 s (78 irreducible k-points) to 27 s (1,328 irreducible k-points) on 4 vCPUs, summing to 56 s.", "BoltzTraP2, band interpolation and Boltzmann transport (16 atoms, 7 bands, 3,376 irreducible k-points): 42 s on 32 vCPUs (AMD EPYC).", "Together these used 8.1 vCPU-hours."]}}